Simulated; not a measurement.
{"formula": "Ca2BiO2(AsO4)", "space_group": "Cmc2_1", "property": "electric field gradients and quadrupole couplings", "method": {"name": "r²SCAN", "program": "dft", "known_error": "In our tests on 74 crystals, 83 quadrupole couplings of various elements lay typically 10% from the measured ones, and within 25% four times in five, though small ones can be far off."}, "notes": ["The gradients are for atoms at rest. Vzz is the tensor's principal value of largest size. A coupling is the size of eQVzz/h, for the isotope's tabulated quadrupole moment Q (Stone, IAEA, INDC(NDS)-0833, 2021, and for Bi arXiv:2503.19488). A site's number counts its element's sites in the structure's order. The gradients are calculated with harder PAW data than usual, which can change the gradients at elements other than Bi by about a tenth.", "Spin–orbit coupling is left out, which can move the gradients at and beside Bi. In our tests it moved some heavy elements' by next to nothing, and Bi's in Bi₂Se₃ by over half.", "The remaining notes are on the crystal's structure and ground state.", "With spin–orbit coupling a gap in r²SCAN is usually too narrow, so it needn't be nearer the real one than the gap without."], "caution": "Some of these results are doubtful; see the notes after them.", "values": {"sites": {"Ca": {"Vzz_1e21_V_per_m2": -2.63, "asymmetry": 0.92, "isotope": "43Ca", "quadrupole_coupling_size_MHz": 2.59, "highest_NQR_line_MHz": 0.505}, "Bi": {"Vzz_1e21_V_per_m2": -32.7, "asymmetry": 0.24, "Vzz_axis": "at 51° to its shortest bond (to O)", "isotope": "209Bi", "quadrupole_coupling_size_MHz": 334, "highest_NQR_line_MHz": 55.3}, "As": {"Vzz_1e21_V_per_m2": 1.35, "asymmetry": 0.33, "isotope": "75As", "quadrupole_coupling_size_MHz": 10.2, "highest_NQR_line_MHz": 5.18}, "O1": {"Vzz_1e21_V_per_m2": 11.1, "asymmetry": 0.12, "isotope": "17O", "quadrupole_coupling_size_MHz": 6.89, "highest_NQR_line_MHz": 2.06}, "O2": {"Vzz_1e21_V_per_m2": 12.7, "asymmetry": 0.02, "isotope": "17O", "quadrupole_coupling_size_MHz": 7.89, "highest_NQR_line_MHz": 2.37}, "O3": {"Vzz_1e21_V_per_m2": 4.79, "asymmetry": 0.97, "isotope": "17O", "quadrupole_coupling_size_MHz": 2.97, "highest_NQR_line_MHz": 0.789}, "O4": {"Vzz_1e21_V_per_m2": 11.7, "asymmetry": 0.05, "isotope": "17O", "quadrupole_coupling_size_MHz": 7.25, "highest_NQR_line_MHz": 2.17}}}, "structure": {"cell": {"a": 8.873, "b": 11.927, "c": 5.552}, "sites": [["Ca", "8b", 0.1973, 0.106, 0], ["Bi", "4a", 0, 0.4099, 0.0095], ["As", "4a", 0, 0.1821, 0.4561], ["O", "4a", 0, 0.0523, 0.3272], ["O", "4a", 0, 0.1822, 0.7599], ["O", "8b", 0.1523, 0.4977, 0.7497], ["O", "8b", 0.1565, 0.2447, 0.3439]], "relaxed_in": "r²SCAN", "starting_structure": "a measured one from the Crystallography Open Database"}, "ground_state": {"method": "r²SCAN", "program": "dft", "energy_above_hull_meV_per_atom": 0, "magnetic_order": "none"}, "notes_on_the_results": {"notes": ["By Löwdin's projections, Bi's p orbital along the axis of Vzz holds 0.67 electrons, and the two across it 0.52 each on average. These counts move charge from anions to cations, so they compare only between sites with like neighbours, and to about 0.03 electron. So small an imbalance says little about the gradient.", "Where the asymmetry is near 1, Vzz's sign and axis say little.", "The remaining notes are on the crystal's structure and ground state.", "Without spin–orbit coupling, a wide gap in r²SCAN of an oxide of Bi is typically within about 10% of the measured edge of absorption."]}, "run_times": {"this_property": ["r²SCAN single point with electric field gradients (20 atoms, 175 k-points, 800 eV cutoff): 34 s on 16 vCPUs (AMD EPYC).", "r²SCAN single point (20 atoms, 175 k-points): 25 s on 16 vCPUs (AMD EPYC).", "Together these used 16 vCPU-minutes."]}}